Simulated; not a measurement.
{"formula": "K2CrHf2S6", "space_group": "C2/m", "property": "orbital make-up of the electronic states", "method": {"name": "r²SCAN, with Löwdin's projections of the states", "program": "our DFT code", "known_error": "In our tests on 61 crystals, our DFT code and VASP agreed within 0.05 eV on a centre and 1 point on a share nine times in ten, but another choice of orbitals often changes a share by 10 to 60% of itself, and typically moves a centre by 0.1 eV, or by 0.3 for an early metal's d and 0.7 for a metal's p."}, "notes": ["Our DFT code projects the states on free atoms' orbitals, made orthogonal by Löwdin's method, and our own script averages over energy, so counts and shares are approximate.", "A shell's centre is the mean energy of the middle 80% of its filled states, over all its element's atoms, and its marks are the means around their 10% and 90% points. Its count includes its share of the bonds, so a formally empty shell has one too.", "Energies are from the valence-band top, and states are counted down to −17 eV. A shell may have gaps between its marks, so its centre is a mean and needn't be a level. Weight in a distant band can pull a mark far out, and the centre too.", "The shares of the highest filled and the lowest empty state are means over any states that are degenerate with them. Those within 0.3 eV can differ, since a flatter band nearby can outweigh that state.", "The rest of the states lies in shells that aren't named, such as most elements' outer s, or in no orbital, as between the atoms. Most metals' empty p shells aren't projected on, so their neighbours' counts and shares take in part of that weight.", "These states are calculated without spin–orbit coupling, which would split Hf 5d.", "The remaining notes are on the crystal's structure and ground state.", "r²SCAN can choose the wrong magnetic order, or give one to a crystal that really has none."], "caution": "The crystal's structure or ground state is in some doubt; see the notes after the results.", "values": {"filled_shells": {"K 3p": {"electrons_per_atom": 6.0, "centre_eV": -15.09, "lower_mark_eV": -15.3, "upper_mark_eV": -14.6}, "Cr 3d": {"electrons_per_atom": 4.7, "centre_eV": -2.3, "lower_mark_eV": -4.8, "upper_mark_eV": -0.5}, "Hf 5d": {"electrons_per_atom": 2.6, "centre_eV": null, "lower_mark_eV": null, "upper_mark_eV": -3.1}, "S 3p": {"electrons_per_atom": 4.8, "centre_eV": -3.93, "lower_mark_eV": -5.5, "upper_mark_eV": -2.5}}, "shares_within_0.3_eV_of_the_valence_band_top_percent": {"Cr 3d": 56, "S 3p": 27, "Hf 5d": 12, "the rest": 6}, "shares_within_0.3_eV_of_the_conduction_band_bottom_percent": {"Hf 5d": 47, "Cr 3d": 27, "S 3p": 16, "the rest": 10}, "shares_of_the_highest_filled_state_percent": {"Cr 3d": 55, "S 3p": 29, "Hf 5d": 12, "the rest": 5}, "shares_of_the_lowest_empty_state_percent": {"Hf 5d": 57, "Cr 3d": 16, "S 3p": 15, "the rest": 12}}, "structure": {"cell": {"a": 6.371, "b": 11.167, "c": 7.765, "beta": 105.42}, "sites": [["K", "4g", 0, 0.1614, 0], ["Cr", "2c", 0, 0, 0.5], ["Hf", "4h", 0, 0.33, 0.5], ["S", "4i", 0.2673, 0, 0.3194], ["S", "8j", 0.2369, 0.1699, 0.6929]], "relaxed_in": "r²SCAN", "starting_structure": "a calculated one from the Alexandria database"}, "ground_state": {"method": "r²SCAN", "program": "our DFT code", "energy_above_hull_meV_per_atom": 0, "magnetic_order": "antiferromagnetic"}, "notes_on_the_results": {"notes": ["Part of Hf 5d lies far down, among the s bands, which pull its lower mark down to −13.1 eV, and can pull its centre too, which comes out at −5.35 eV, so neither is given as a value.", "The highest energy at which K 3p holds most of the states is −14.90 eV, and the next band begins 0.05 eV above that.", "The remaining notes are on the crystal's structure and ground state.", "Without a U, the gap in r²SCAN of a compound with moments on an open d shell can be several times too narrow."]}, "run_times": {"this_property": ["Our DFT code, r²SCAN single point with density of states (22 atoms, 80 k-points, 441-point k-mesh for the density of states, spin-polarised): 5.5 min on 16 vCPUs (Intel Xeon)."]}}